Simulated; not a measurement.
{"formula": "Y5CuSe4", "space_group": "C2/m", "property": "orbital make-up of the electronic states", "method": {"name": "r²SCAN, with Löwdin's projections of the states", "program": "our DFT code", "known_error": "In our tests on 61 crystals, our DFT code and VASP agreed within 0.05 eV on a centre and 1 point on a share nine times in ten, but another choice of orbitals often changes a share by 10 to 60% of itself, and typically moves a centre by 0.1 eV, or by 0.3 for an early metal's d and 0.7 for a metal's p."}, "notes": ["Our DFT code projects the states on free atoms' orbitals, made orthogonal by Löwdin's method, and our own script averages over energy, so counts and shares are approximate.", "A shell's centre is the mean energy of the middle 80% of its filled states, over all its element's atoms, and its marks are the means around their 10% and 90% points. Its count includes its share of the bonds, so a formally empty shell has one too.", "Energies are from the Fermi level, and states are counted down to −12 eV, or −17 for Y 4d and Se 4p. A shell may have gaps between its marks, so its centre is a mean and needn't be a level. Weight in a distant band can pull a mark far out, and the centre too.", "Densities of states are of both spins, and are converged to about 5%, except beside narrow peaks and in dips. Those at the Fermi level are averaged over about 0.1 eV, so beside a steep edge they take in its tail.", "The rest of the states lies in shells that aren't named, such as most elements' outer s, or in no orbital, as between the atoms. Most metals' empty p shells aren't projected on, so their neighbours' counts and shares take in part of that weight.", "The d shell of Y is wide enough to take in part of the neighbours' states, so its weight in the filled states and at the Fermi level can be too high.", "These states are calculated without spin–orbit coupling, which would split Se 4p."], "values": {"filled_shells": {"Y 4d": {"electrons_per_atom": 2.1, "centre_eV": null, "lower_mark_eV": null, "upper_mark_eV": -0.3}, "Cu 3d": {"electrons_per_atom": 9.6, "centre_eV": -3.35, "lower_mark_eV": -3.6, "upper_mark_eV": -3.2}, "Se 4p": {"electrons_per_atom": 4.6, "centre_eV": -4.85, "lower_mark_eV": -6.0, "upper_mark_eV": -3.8}}, "states_at_the_fermi_level_per_eV_per_atom": 0.37, "mean_states_per_eV_per_atom_in_ranges_from_the_fermi_level": {"−1.5 to 0 eV": 0.4, "−0.3 to 0 eV": 0.52, "0 to 0.3 eV": 0.36, "0 to 1.5 eV": 0.52}, "shares_at_the_fermi_level_percent": {"Y 4d": 77, "Se 4p": 7, "Cu 3d": 2, "the rest": 15}, "states_at_the_fermi_level_per_eV_per_atom_of_its_element": {"Y 4d": 0.57, "Cu 3d": 0.07, "Se 4p": 0.063}}, "structure": {"cell": {"a": 13.726, "b": 4, "c": 10.107, "beta": 120.14}, "sites": [["Y", "2a", 0, 0, 0], ["Y", "4i", 0.1907, 0, 0.7849], ["Y", "4i", 0.4068, 0, 0.5947], ["Cu", "2c", 0, 0, 0.5], ["Se", "4i", 0.1955, 0, 0.2993], ["Se", "4i", 0.3943, 0, 0.0892]], "relaxed_in": "r²SCAN", "starting_structure": "a calculated one from the Alexandria database"}, "ground_state": {"method": "r²SCAN", "program": "our DFT code", "energy_above_hull_meV_per_atom": 18, "magnetic_order": "none"}, "notes_on_the_results": {"notes": ["Part of Y 4d lies far down, among the s bands, which pull its lower mark down to −9.0 eV, and can pull its centre too, which comes out at −2.99 eV, so neither is given as a value.", "Within 1.5 eV of the Fermi level the density of states, per eV and atom and averaged over about 0.1 eV, is highest (0.74) at +1.30 eV. Unaveraged, it is under 0.002, as in a gap or a very light band, from about −2.88 to −1.43 eV."]}, "run_times": {"this_property": ["Our DFT code, r²SCAN single point with density of states (10 atoms, 10×10×10 k-mesh, 18×18×18 k-mesh for the density of states): 2.5 min on 16 vCPUs (AMD EPYC)."]}}